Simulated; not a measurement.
{"formula": "CeAuGe", "space_group": "P6_3/mmc", "property": "plasma frequency and Fermi velocity", "method": {"name": "r²SCAN", "program": "The DFT code and BoltzTraP2 26.3.1", "known_error": "In our tests on 28 metals, its plasma frequencies missed the measured ones by 13% in the median and were mostly too high, most of all in the magnets Fe and FeSn, at 1.7 and 2.6 times the measured."}, "notes": ["BoltzTraP2 interpolated the bands from 1692 irreducible k-points. The sums over the Fermi surface are at 300 K, without spin–orbit coupling. The plasma frequency is Drude's, unscreened. All electrons are taken to have one mean free path λ, which isn't calculated. Correlations that make electrons heavier are left out.", "These are the figures of the magnetic order that is given, and can change much with that order.", "Where Ce's 4f states lie at the Fermi level, their correlation can make the real velocity and plasma frequency far lower.", "The remaining notes are on the crystal's structure and ground state.", "A measured crystal that otherwise matches it is reported with a distortion to a lower symmetry, which the calculated one lacks.", "r²SCAN leaves the 4f electron of trivalent Ce at the Fermi level, which can make an insulator a metal. A partly filled 4f shell has several states in r²SCAN, and a calculation can end in one that is up to 0.1 eV per atom above the lowest.", "r²SCAN can give a metal moments that are too large, or that the real one lacks, and can choose the wrong order."], "caution": "Some of these results are doubtful; see the notes after them.", "structure": {"cell": {"a": 4.457, "c": 8.139}, "sites": [["Ce", "2a", 0, 0, 0], ["Au", "2c", "1/3", "2/3", 0.25], ["Ge", "2d", "1/3", "2/3", 0.75]], "relaxed_in": "r²SCAN", "starting_structure": "a calculated one from the Materials Project"}, "values": {"plasma_frequency_eV": 1.29, "rms_fermi_velocity_1e5_m_per_s": 2.59, "resistivity_times_mean_free_path_1e-16_ohm_m2": 104, "lowest_plasma_frequency_eV": 0.84, "highest_plasma_frequency_eV": 1.46, "resistivity_times_mean_free_path_along_best_axis_1e-16_ohm_m2": 91.1, "resistivity_times_mean_free_path_along_worst_axis_1e-16_ohm_m2": 143, "spin_polarisation_of_current_percent": -34}, "ground_state": {"method": "r²SCAN", "program": "dft", "energy_above_hull_meV_per_atom": 5, "magnetic_order": "ferromagnetic", "kind_of_order_is_decided_in_this_method": false}, "notes_on_the_results": {"notes": ["The plasma frequency is 1.46 eV in the ab plane and 0.84 along c, with a root mean square of 1.29.", "The resistivity times λ is 91.1 × 10⁻¹⁶ Ω m² in the ab plane and 143 along c, with a harmonic mean of 104.", "The mean plasma frequency is 0.74 eV for the majority spin and 1.06 eV for the minority spin, which add in squares. In these sums the two spins have 0.20 and 0.02 states per eV and atom, with root-mean-square velocities of 1.58 and 6.48 × 10⁵ m/s. With one relaxation time, the current's spin polarisation is 34%, in favour of the minority spin.", "In this method it has few carriers, whose number rests on a slight overlap of the bands, so these figures are only rough.", "The remaining notes are on the crystal's structure and ground state.", "The crystal's relaxation began in space group Pnma with 12 atoms in the primitive cell, and ended within 0.03 Å of the higher symmetry of space group P6_3/mmc.", "The crystal lies 5 meV per atom above another structure of this formula, a measured one (COD 1510083) in space group P6_3mc.", "The magnetic order is undecided, since the lowest states are too close to rank with confidence."]}, "run_times": {"this_property": ["r²SCAN single point with band energies, 8 runs (6 atoms, 720 k-points, spin-polarised): from 18 s (bands at 102 k-points) to 38 s (bands at 846 k-points) on 16 vCPUs (AMD EPYC), summing to 3.4 min.", "BoltzTraP2, band interpolation and Boltzmann transport, 4 runs (6 atoms): from 6 s (13 bands, 246 irreducible k-points) to 25 s (13 bands, 1,692 irreducible k-points) on 4 vCPUs (AMD EPYC), summing to 48 s.", "Together these used 58 vCPU-minutes."]}}